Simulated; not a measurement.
{"formula": "Ba3Ga2Al4", "space_group": "P-6m2", "property": "relaxed structure and formation energy", "method": {"name": "r²SCAN", "program": "dft", "known_error": "On alloys and other crystals with few anions or none in our tests, it missed measured formation enthalpies by 0.05 eV per atom and volumes by 1.5% on average. Its competing phases and elements may have used any of our builds. Put on one zero, their energies agreed within 0.13 meV per atom in nine of ten, but about one magnetic run in fifty ended in another state."}, "notes": ["A learned potential took the relaxation's first steps, and DFT finished it. No distortion of lower symmetry was looked for, except any that an order of spins or orbitals brings, so the crystal may be unstable against one.", "The hull is built from a list of measured and predicted phases of these elements, in the same method. Most of those were relaxed by a learned potential and then loosely by DFT, which in a few left the potential's cell as it was.", "The states at the Fermi level are averaged over about 0.1 eV.", "A label such as Ba1 counts that element's sites, in the structure's order.", "The formation energy is relative to bcc Ba, α-Ga and fcc Al.", "Our list of phases has no other structure of this formula, so none was compared."], "caution": "Some of these results are doubtful; see the notes after them.", "structure": {"cell": {"a": 4.53, "c": 30.896}, "sites": [["Ba", "2g", 0, 0, 0.0809], ["Ba", "2g", 0, 0, 0.2503], ["Ba", "2g", 0, 0, 0.4154], ["Ga", "1c", "1/3", "2/3", 0], ["Ga", "1e", "2/3", "1/3", 0], ["Ga", "2h", "1/3", "2/3", 0.3329], ["Al", "1d", "1/3", "2/3", 0.5], ["Al", "1f", "2/3", "1/3", 0.5], ["Al", "2h", "1/3", "2/3", 0.1657], ["Al", "2i", "2/3", "1/3", 0.1657], ["Al", "2i", "2/3", "1/3", 0.3329]], "relaxed_in": "r²SCAN", "before_relaxation": {"source": "a calculated one from the Alexandria database", "space_group": "P-6m2", "cell": {"a": 4.531, "c": 31.283}, "sites": [["Ba", "2g", 0, 0, 0.0823], ["Ba", "2g", 0, 0, 0.25], ["Ba", "2g", 0, 0, 0.4161], ["Ga", "1c", "1/3", "2/3", 0], ["Ga", "1e", "2/3", "1/3", 0], ["Ga", "2h", "1/3", "2/3", 0.3331], ["Al", "1d", "1/3", "2/3", 0.5], ["Al", "1f", "2/3", "1/3", 0.5], ["Al", "2h", "1/3", "2/3", 0.166], ["Al", "2i", "2/3", "1/3", 0.1661], ["Al", "2i", "2/3", "1/3", 0.333]]}}, "values": {"formation_energy_eV_per_atom": -0.374, "energy_above_hull_meV_per_atom": 31, "cohesive_energy_eV_per_atom": 3.28, "band_gap_eV": 0.0, "states_at_fermi_level_per_eV_per_atom": 0.47, "unenhanced_sommerfeld_coefficient_mJ_per_K2_per_mol_of_atoms": 1.1, "density_g_per_cm3": 3.99, "volume_Å3_per_atom": 30.5, "magnetic_order": "ferrimagnetic", "kind_of_order_is_decided_in_this_method": false, "net_moment_μB_per_formula_unit": 0.09, "dimensions_of_bonding": 3, "is_polar": false, "nearest_neighbours_Å": {"Al–Al": 2.62, "Ga–Al": 2.62, "Ga–Ga": 2.62, "Ba–Ga": 3.62, "Ba–Al": 3.65}, "neighbours": {"Ba1": "6 Ga at 3.62 Å and 6 Al at 3.70 Å", "Ba2 and Ba3": "9 Al at 3.65 to 3.70 Å, 3 Ga at 3.65 Å and 6 Ba at 4.53 Å", "Ga1 and Ga2": "3 Ga at 2.62 Å and 6 Ba at 3.62 Å", "Ga3": "3 Al at 2.62 Å and 6 Ba at 3.65 Å", "Al1, Al2, Al3 and Al4": "3 Al at 2.62 Å and 6 Ba at 3.70 Å", "Al5": "3 Ga at 2.62 Å and 6 Ba at 3.65 Å"}, "lowest_mixture_of_other_formulas": [{"formula": "Ba3Ga2Al3", "space_group": "P6_3/mmc", "share_of_atoms": 0.593, "formation_energy_eV_per_atom": -0.426, "structure_is_from": "the Materials Project"}, {"formula": "BaGaAl", "space_group": "P4/nmm", "share_of_atoms": 0.222, "formation_energy_eV_per_atom": -0.458, "structure_is_from": "Alexandria"}, {"formula": "BaAl4", "space_group": "I4/mmm", "share_of_atoms": 0.185, "formation_energy_eV_per_atom": -0.28, "structure_is_from": "the Materials Project"}], "energy_above_that_mixture_meV_per_atom": 31}, "notes_on_the_results": {"notes": ["The magnetic order is undecided, since a rougher run with opposed spins, which are slight within the atomic spheres, ended near or below parallel spins and wasn't followed up. DFT often gives a metal weak moments that the real one lacks, so this one's may not be real."]}, "run_times": {"relaxation_and_ground_state": ["The learned potential PET-MAD, first guess at the structure, which DFT may not use (18 atoms): 10 s on 4 vCPUs (Intel Xeon).", "r²SCAN single point, 2 runs (18 atoms): 21 s (128 k-points, light settings) and 24 s (25 k-points, spin-polarised) on 4 vCPUs (AMD EPYC).", "r²SCAN single point, 9 runs: from 13 s (18 atoms, 242 k-points) to 43 s (36 atoms, 64 k-points, spin-polarised, light settings) on 16 vCPUs (AMD EPYC), summing to 4.0 min.", "r²SCAN relaxation, 3 runs (18 atoms, 4 steps): from 15 s (128 k-points) to 32 s (128 k-points, spin-polarised) on 16 vCPUs, summing to 71 s.", "r²SCAN single point with band energies (18 atoms, 242 k-points, bands at 74 k-points, spin-polarised): 63 s on 16 vCPUs (AMD EPYC).", "Together these used 1.7 vCPU-hours."]}}